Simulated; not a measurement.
{"formula": "Sr(HF2)2", "space_group": "Fddd", "property": "spin–orbit splittings at the band edges", "method": {"name": "r²SCAN with spin–orbit coupling", "program": "dft", "known_error": "In our tests on 11 semiconductors with no atom heavier than tellurium, r²SCAN's split-off energies were typically 5% under the measured ones (in Carrier and Wei, arXiv:cond-mat/0403409), while its gaps are usually too narrow, and its spin splittings have had only one test against measurement (Sakano et al., arXiv:1205.3005)."}, "notes": ["The bands, and so the gap, were made self-consistent with spin–orbit coupling, with no atom moved.", "The crystal has an inversion, which with time reversal keeps every level twofold, so no band's spins are split.", "The remaining notes are on the crystal's structure and ground state.", "The gap of a halide in r²SCAN is typically 25 to 35% too narrow, by our tests."], "values": {"r²SCAN_gap_without_the_coupling_eV": 8.32, "r²SCAN_gap_with_the_coupling_eV": 8.32, "valence_top_at": "Γ", "conduction_bottom_at": "Γ", "valence_spin_splitting_meV": 0, "valence_spin_splitting_coefficient_α_eV_Å": 0, "conduction_spin_splitting_meV": 0, "conduction_spin_splitting_coefficient_α_eV_Å": 0}, "structure": {"origin_choice": 2, "cell": {"a": 5.701, "b": 10.721, "c": 11.278}, "sites": [["Sr", "8a", 0.125, 0.125, 0.125], ["H", "16g", 0.125, 0.125, 0.5022], ["F", "32h", 0.0299, 0.3083, 0.9964]], "relaxed_in": "r²SCAN", "starting_structure": "a calculated one, made by putting other elements into a structure from the Materials Project or the Crystallography Open Database and relaxing it with the learned potential PET-OMat"}, "ground_state": {"method": "r²SCAN", "program": "dft", "energy_above_hull_meV_per_atom": 0, "magnetic_order": "none"}, "notes_on_the_results": {"notes": ["Without the coupling, neither edge is a threefold level that lies clear of the other bands, so no split-off energy is given."]}, "run_times": {"this_property": ["r²SCAN+SOC single point with band energies (14 atoms, 4×4×4 k-mesh, with a search for the band edges over many further k-points): 13 s on 16 vCPUs (Intel Xeon)."]}}